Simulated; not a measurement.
{"formula": "SbI5Cl6", "space_group": "P-1", "property": "orbital make-up of the electronic states", "method": {"name": "r²SCAN+rVV10, with Löwdin's projections of the states", "program": "our DFT code", "known_error": "In our tests on 61 crystals, our DFT code and VASP agreed within 0.05 eV on a centre and 1 point on a share nine times in ten, but another choice of orbitals often changes a share by 10 to 60% of itself, and typically moves a centre by 0.1 eV, or by 0.3 for an early metal's d and 0.7 for a metal's p."}, "notes": ["Our DFT code projects the states on free atoms' orbitals, made orthogonal by Löwdin's method, and our own script averages over energy, so counts and shares are approximate.", "A shell's centre is the mean energy of the middle 80% of its filled states, over all its element's atoms, and its marks are the means around their 10% and 90% points. Its count includes its share of the bonds, so a formally empty shell has one too.", "Energies are from the valence-band top, and states are counted down to −17 eV. A shell may have gaps between its marks, so its centre is a mean and needn't be a level. Weight in a distant band can pull a mark far out, and the centre too.", "The shares of the highest filled and the lowest empty state are means over any states that are degenerate with them. Those within 0.3 eV can differ, since a flatter band nearby can outweigh that state.", "The rest of the states lies in shells that aren't named, such as most elements' outer s, or in no orbital, as between the atoms.", "These states are calculated without spin–orbit coupling, which would split I 5p and Sb 5p."], "caution": "The crystal's structure or ground state is in some doubt; see the notes after the results.", "structure": {"cell": {"a": 7.601, "b": 7.601, "c": 8.011, "alpha": 89.38, "beta": 112.21, "gamma": 95.99}, "sites": [["Sb", "1a", 0, 0, 0], ["I", "1g", 0, 0.5, 0.5], ["I", "2i", 0.3803, 0.6131, 0.7624], ["I", "2i", 0.4439, 0.6697, 0.281], ["Cl", "2i", 0.0773, 0.3086, 0.0474], ["Cl", "2i", 0.2367, 0.9945, 0.8721], ["Cl", "2i", 0.2389, 0.9627, 0.3041]], "relaxed_in": "r²SCAN+rVV10", "starting_structure": "a calculated one from the Open Quantum Materials Database"}, "values": {"filled_shells": {"Sb 5s": {"electrons_per_atom": 1.3, "centre_eV": -11.19, "lower_mark_eV": -16.5, "upper_mark_eV": -9.0}, "Sb 5p": {"electrons_per_atom": 2.2, "centre_eV": null, "lower_mark_eV": null, "upper_mark_eV": -4.8}, "I 5p": {"electrons_per_atom": 4.9, "centre_eV": -1.96, "lower_mark_eV": -4.7, "upper_mark_eV": -0.3}, "Cl 3p": {"electrons_per_atom": 5.4, "centre_eV": -2.61, "lower_mark_eV": -5.1, "upper_mark_eV": -1.4}}, "shares_within_0.3_eV_of_the_valence_band_top_percent": {"I 5p": 97, "Cl 3p": 3, "the rest": 1}, "shares_within_0.3_eV_of_the_conduction_band_bottom_percent": {"Cl 3p": 57, "Sb 5s": 31, "I 5p": 7, "the rest": 4}, "shares_of_the_highest_filled_state_percent": {"I 5p": 97, "Cl 3p": 2, "the rest": 1}, "shares_of_the_lowest_empty_state_percent": {"Cl 3p": 57, "Sb 5s": 32, "I 5p": 6, "the rest": 5}}, "ground_state": {"method": "r²SCAN+rVV10", "program": "our DFT code", "energy_above_hull_meV_per_atom": 0, "magnetic_order": "none"}, "notes_on_the_results": {"notes": ["Part of Sb 5p lies far down, among the s bands, which pull its lower mark down to −15.4 eV, and can pull its centre too, which comes out at −8.17 eV, so neither is given as a value.", "The remaining notes are on the crystal's structure and ground state.", "In our tests on crystals of molecules, so narrow a gap in r²SCAN+rVV10 was typically 25 to 40% narrower than HSE06's, which may itself be too narrow."]}, "run_times": {"this_property": ["Our DFT code, r²SCAN+rVV10 single point with density of states (12 atoms, 4×4×4 k-mesh, 8×8×8 k-mesh for the density of states): 93 s on 16 vCPUs (Intel Xeon)."]}}